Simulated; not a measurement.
{"material": "amorphous La₀.₇Sc₀.₃O₁.₂₉N₀.₁₄ on GaN", "family": "amorphous insulators on GaN and silicon carbide", "design": {"channel": "GaN", "host": "La", "guest": "Sc", "share": 0.3, "nitrogen": 0.1}, "what": "one periodic stack of amorphous La₀.₇Sc₀.₃O₁.₂₉N₀.₁₄ and GaN(0001), with two interfaces", "formula": "Ga120La30Sc13H18N127O63", "method": "Quenched from the melt with the learned potential PET-MAD, and partly relaxed in r²SCAN with the channel's inner planes held. The barriers use this stack's line-up, HSE06 edges for the channel, and dielectric-dependent PBE0 edges for the vibrating glass. The channel is two mirrored halves, whose backs are capped with hydrogen and face each other across a gap.", "check_against_measurements": {"summary": "Barriers for holes were compared with 18 photoemission values from three groups, mostly of simple oxides on GaN. A change of insulator within one group's values was 0.63 eV off, against 1.03 eV for predicting no change, but among the metal oxides alone it was hardly better than predicting no change. Barriers for electrons failed the same check (1.6 eV off, no better than no change), and oxynitrides, the interface's own dipole and the other properties are unchecked.", "properties": {"barrier for holes": {"bar": "missed, with an error in a change of 0.63 eV, where 0.5 was allowed and predicting no change gives 1.03", "least_change_taken_as_resolved": "0.65 eV"}}, "failed": {"barrier for electrons": "an error in a change of 1.63 eV, against a bar of 0.50 and 1.60 for predicting no change"}}, "known_limit": "Against 12 measured cases on GaN and SiC, ten of this method's conduction edges were within about 0.8 eV, as often high as low. MgO's was about 3 eV too low, and that of an oxide of Al and Ti 1.5 eV too high. So a change in the barrier for electrons between insulators was no better than predicting none.", "caveats": ["By our own rule, a cell is partly crystallised if its cations' strongest Bragg peak is over half a perfect crystal's. Glassy ones have 0.15 to 0.4 of it, and some lie between.", "The hybrid's gaps of these glasses can miss those of real films by about 2 eV either way. Silica's is 9.9 eV against a measured 8.9 (Afanas'ev and Stesmans, 2000), and MgO's barriers on GaN are 2.3 eV for holes and 0.1 for electrons, against a measured 1.2 and 2.8 (Supardan and colleagues, 2019)."], "against_photoemission": "This very pair wasn't compared. In the check's La₂O₃ on GaN, the barrier for holes is 0.97 eV below one group's measured value. Nitrogen moves the valence edge, and this design may miss by another amount.", "quench_ps": 13.8, "partly_crystallised": false, "strongest_bragg_peak_of_the_cations": 0.2, "barriers_ev": {"electrons": 1.682, "holes": -0.897}, "r2scan_gap_at_one_k_point_ev": 1.345, "largest_force_left_ev_angstrom": 0.18, "structure_from_learned_potential": {"lattice_angstrom": [[9.567, 5.524, 0.0], [-9.567, 5.524, 0.0], [0.0, 0.0, 49.226]], "sites_fractional": [["Ga", 0.0012, 0.5175, 0.5697], ["Ga", 0.1466, 0.8123, 0.5706], ["Ga", 0.9933, 0.9912, 0.5727], ["Ga", 0.1612, 0.3284, 0.5732], ["Ga", 0.3357, 0.653, 0.5711], ["Ga", 0.3332, 0.1667, 0.5729], ["Ga", 0.5173, 0.5035, 0.5697], ["Ga", 0.672, 0.8357, 0.5631], ["Ga", 0.4846, 0.9842, 0.5707], ["Ga", 0.6619, 0.3277, 0.5598], ["Ga", 0.8533, 0.6669, 0.5686], ["Ga", 0.828, 0.1746, 0.5718], ["N", 0.1788, 0.6659, 0.556], ["N", 0.3205, 0.9912, 0.5591], ["N", 0.162, 0.1618, 0.5596], ["N", 0.3383, 0.489, 0.5582], ["N", 0.499, 0.8257, 0.5573], ["N", 0.4963, 0.33, 0.5554], ["N", 0.6817, 0.6727, 0.5566], ["N", 0.8349, 0.0095, 0.5581], ["N", 0.6538, 0.1549, 0.5565], ["N", 0.8277, 0.4927, 0.5539], ["N", 0.0012, 0.8385, 0.5547], ["N", 0.9996, 0.3413, 0.5591], ["Ga", 0.1688, 0.6674, 0.5169], ["Ga", 0.3304, 0.999, 0.5185], ["Ga", 0.1661, 0.166, 0.5189], ["Ga", 0.3329, 0.4978, 0.5181], ["Ga", 0.4976, 0.8319, 0.5167], ["Ga", 0.4964, 0.3325, 0.5158], ["Ga", 0.6684, 0.6659, 0.5163], ["Ga", 0.8365, 0.0033, 0.5171], ["Ga", 0.6654, 0.1624, 0.5162], ["Ga", 0.8349, 0.5011, 0.5149], ["Ga", 0.0011, 0.8353, 0.5163], ["Ga", 0.0012, 0.3353, 0.5183], ["N", 0.0, 0.5, 0.5042], ["N", 0.1667, 0.8333, 0.5042], ["N", 0.0, 0.0, 0.5042], ["N", 0.1667, 0.3333, 0.5042], ["N", 0.3333, 0.6667, 0.5042], ["N", 0.3333, 0.1667, 0.5042], ["N", 0.5, 0.5, 0.5042], ["N", 0.6667, 0.8333, 0.5042], ["N", 0.5, 0.0, 0.5042], ["N", 0.6667, 0.3333, 0.5042], ["N", 0.8333, 0.6667, 0.5042], ["N", 0.8333, 0.1667, 0.5042], ["Ga", 0.0, 0.5, 0.4645], ["Ga", 0.1667, 0.8333, 0.4645], ["Ga", 0.0, 0.0, 0.4645], ["Ga", 0.1667, 0.3333, 0.4645], ["Ga", 0.3333, 0.6667, 0.4645], ["Ga", 0.3333, 0.1667, 0.4645], ["Ga", 0.5, 0.5, 0.4645], ["Ga", 0.6667, 0.8333, 0.4645], ["Ga", 0.5, 0.0, 0.4645], ["Ga", 0.6667, 0.3333, 0.4645], ["Ga", 0.8333, 0.6667, 0.4645], ["Ga", 0.8333, 0.1667, 0.4645], ["N", 0.1667, 0.6667, 0.4514], ["N", 0.3333, 1.0, 0.4514], ["N", 0.1667, 0.1667, 0.4514], ["N", 0.3333, 0.5, 0.4514], ["N", 0.5, 0.8333, 0.4514], ["N", 0.5, 0.3333, 0.4514], ["N", 0.6667, 0.6667, 0.4514], ["N", 0.8333, 1.0, 0.4514], ["N", 0.6667, 0.1667, 0.4514], ["N", 0.8333, 0.5, 0.4514], ["N", 0.0, 0.8333, 0.4514], ["N", 1.0, 0.3333, 0.4514], ["Ga", 0.1667, 0.6667, 0.4117], ["Ga", 0.3333, 1.0, 0.4117], ["Ga", 0.1667, 0.1667, 0.4117], ["Ga", 0.3333, 0.5, 0.4117], ["Ga", 0.5, 0.8333, 0.4117], ["Ga", 0.5, 0.3333, 0.4117], ["Ga", 0.6667, 0.6667, 0.4117], ["Ga", 0.8333, 1.0, 0.4117], ["Ga", 0.6667, 0.1667, 0.4117], ["Ga", 0.8333, 0.5, 0.4117], ["Ga", 0.0, 0.8333, 0.4117], ["Ga", 1.0, 0.3333, 0.4117], ["N", 0.0, 0.5, 0.3987], ["N", 0.1667, 0.8333, 0.3987], ["N", 0.0, 0.0, 0.3987], ["N", 0.1667, 0.3333, 0.3987], ["N", 0.3333, 0.6667, 0.3987], ["N", 0.3333, 0.1667, 0.3987], ["N", 0.5, 0.5, 0.3987], ["N", 0.6667, 0.8333, 0.3987], ["N", 0.5, 0.0, 0.3987], ["N", 0.6667, 0.3333, 0.3987], ["N", 0.8333, 0.6667, 0.3987], ["N", 0.8333, 0.1667, 0.3987], ["Ga", 0.0, 0.5, 0.3589], ["Ga", 0.1667, 0.8333, 0.3589], ["Ga", 0.0, 0.0, 0.3589], ["Ga", 0.1667, 0.3333, 0.3589], ["Ga", 0.3333, 0.6667, 0.3589], ["Ga", 0.3333, 0.1667, 0.3589], ["Ga", 0.5, 0.5, 0.3589], ["Ga", 0.6667, 0.8333, 0.3589], ["Ga", 0.5, 0.0, 0.3589], ["Ga", 0.6667, 0.3333, 0.3589], ["Ga", 0.8333, 0.6667, 0.3589], ["Ga", 0.8333, 0.1667, 0.3589], ["N", 0.1667, 0.6667, 0.3459], ["N", 0.3333, 1.0, 0.3459], ["N", 0.1667, 0.1667, 0.3459], ["N", 0.3333, 0.5, 0.3459], ["N", 0.5, 0.8333, 0.3459], ["N", 0.5, 0.3333, 0.3459], ["N", 0.6667, 0.6667, 0.3459], ["N", 0.8333, 1.0, 0.3459], ["N", 0.6667, 0.1667, 0.3459], ["N", 0.8333, 0.5, 0.3459], ["N", 0.0, 0.8333, 0.3459], ["N", 1.0, 0.3333, 0.3459], ["H", 0.3333, 1.0, 0.3252], ["H", 0.1667, 0.1667, 0.3252], ["H", 0.3333, 0.5, 0.3252], ["H", 0.5, 0.8333, 0.3252], ["H", 0.6667, 0.6667, 0.3252], ["H", 0.6667, 0.1667, 0.3252], ["H", 0.8333, 0.5, 0.3252], ["H", 0.0, 0.8333, 0.3252], ["H", 1.0, 0.3333, 0.3252], ["Ga", 0.9936, 0.4985, 0.0015], ["Ga", 0.1709, 0.8327, 0.9996], ["Ga", 0.9982, 0.0019, 0.9976], ["Ga", 0.1799, 0.3626, 0.0013], ["Ga", 0.3258, 0.649, 0.9999], ["Ga", 0.328, 0.1695, 0.998], ["Ga", 0.5029, 0.4982, 0.01], ["Ga", 0.6625, 0.8324, 0.0012], ["Ga", 0.4947, 0.0009, 0.9986], ["Ga", 0.6665, 0.336, 0.9994], ["Ga", 0.8362, 0.6693, 0.9994], ["Ga", 0.8417, 0.1734, 0.9989], ["N", 0.1659, 0.6648, 0.0129], ["N", 0.3316, 0.0047, 0.012], ["N", 0.1635, 0.1769, 0.0107], ["N", 0.3439, 0.5049, 0.0187], ["N", 0.4904, 0.8291, 0.0119], ["N", 0.4974, 0.328, 0.0137], ["N", 0.6702, 0.6688, 0.0131], ["N", 0.8323, 0.0002, 0.0123], ["N", 0.6678, 0.1676, 0.0113], ["N", 0.8294, 0.5022, 0.0138], ["N", 0.0035, 0.8372, 0.0118], ["N", 0.0018, 0.337, 0.0138], ["Ga", 0.1667, 0.6667, 0.0528], ["Ga", 0.3333, 0.0005, 0.0523], ["Ga", 0.1661, 0.168, 0.0516], ["Ga", 0.3325, 0.5004, 0.0565], ["Ga", 0.4978, 0.8326, 0.0522], ["Ga", 0.4995, 0.3295, 0.0539], ["Ga", 0.6698, 0.6694, 0.054], ["Ga", 0.8344, 0.001, 0.0523], ["Ga", 0.6672, 0.1664, 0.0519], ["Ga", 0.8328, 0.5003, 0.0531], ["Ga", 0.0011, 0.8345, 0.0521], ["Ga", 0.9997, 0.3332, 0.0532], ["N", 0.0, 0.5, 0.0658], ["N", 0.1667, 0.8333, 0.0658], ["N", 0.0, 0.0, 0.0658], ["N", 0.1667, 0.3333, 0.0658], ["N", 0.3333, 0.6667, 0.0658], ["N", 0.3333, 0.1667, 0.0658], ["N", 0.5, 0.5, 0.0658], ["N", 0.6667, 0.8333, 0.0658], ["N", 0.5, 0.0, 0.0658], ["N", 0.6667, 0.3333, 0.0658], ["N", 0.8333, 0.6667, 0.0658], ["N", 0.8333, 0.1667, 0.0658], ["Ga", 0.0, 0.5, 0.1055], ["Ga", 0.1667, 0.8333, 0.1055], ["Ga", 0.0, 0.0, 0.1055], ["Ga", 0.1667, 0.3333, 0.1055], ["Ga", 0.3333, 0.6667, 0.1055], ["Ga", 0.3333, 0.1667, 0.1055], ["Ga", 0.5, 0.5, 0.1055], ["Ga", 0.6667, 0.8333, 0.1055], ["Ga", 0.5, 0.0, 0.1055], ["Ga", 0.6667, 0.3333, 0.1055], ["Ga", 0.8333, 0.6667, 0.1055], ["Ga", 0.8333, 0.1667, 0.1055], ["N", 0.1667, 0.6667, 0.1185], ["N", 0.3333, 1.0, 0.1185], ["N", 0.1667, 0.1667, 0.1185], ["N", 0.3333, 0.5, 0.1185], ["N", 0.5, 0.8333, 0.1185], ["N", 0.5, 0.3333, 0.1185], ["N", 0.6667, 0.6667, 0.1185], ["N", 0.8333, 1.0, 0.1185], ["N", 0.6667, 0.1667, 0.1185], ["N", 0.8333, 0.5, 0.1185], ["N", 0.0, 0.8333, 0.1185], ["N", 1.0, 0.3333, 0.1185], ["Ga", 0.1667, 0.6667, 0.1583], ["Ga", 0.3333, 1.0, 0.1583], ["Ga", 0.1667, 0.1667, 0.1583], ["Ga", 0.3333, 0.5, 0.1583], ["Ga", 0.5, 0.8333, 0.1583], ["Ga", 0.5, 0.3333, 0.1583], ["Ga", 0.6667, 0.6667, 0.1583], ["Ga", 0.8333, 1.0, 0.1583], ["Ga", 0.6667, 0.1667, 0.1583], ["Ga", 0.8333, 0.5, 0.1583], ["Ga", 0.0, 0.8333, 0.1583], ["Ga", 1.0, 0.3333, 0.1583], ["N", 0.0, 0.5, 0.1713], ["N", 0.1667, 0.8333, 0.1713], ["N", 0.0, 0.0, 0.1713], ["N", 0.1667, 0.3333, 0.1713], ["N", 0.3333, 0.6667, 0.1713], ["N", 0.3333, 0.1667, 0.1713], ["N", 0.5, 0.5, 0.1713], ["N", 0.6667, 0.8333, 0.1713], ["N", 0.5, 0.0, 0.1713], ["N", 0.6667, 0.3333, 0.1713], ["N", 0.8333, 0.6667, 0.1713], ["N", 0.8333, 0.1667, 0.1713], ["Ga", 0.0, 0.5, 0.211], ["Ga", 0.1667, 0.8333, 0.211], ["Ga", 0.0, 0.0, 0.211], ["Ga", 0.1667, 0.3333, 0.211], ["Ga", 0.3333, 0.6667, 0.211], ["Ga", 0.3333, 0.1667, 0.211], ["Ga", 0.5, 0.5, 0.211], ["Ga", 0.6667, 0.8333, 0.211], ["Ga", 0.5, 0.0, 0.211], ["Ga", 0.6667, 0.3333, 0.211], ["Ga", 0.8333, 0.6667, 0.211], ["Ga", 0.8333, 0.1667, 0.211], ["N", 0.1667, 0.6667, 0.224], ["N", 0.3333, 1.0, 0.224], ["N", 0.1667, 0.1667, 0.224], ["N", 0.3333, 0.5, 0.224], ["N", 0.5, 0.8333, 0.224], ["N", 0.5, 0.3333, 0.224], ["N", 0.6667, 0.6667, 0.224], ["N", 0.8333, 1.0, 0.224], ["N", 0.6667, 0.1667, 0.224], ["N", 0.8333, 0.5, 0.224], ["N", 0.0, 0.8333, 0.224], ["N", 1.0, 0.3333, 0.224], ["H", 0.3333, 1.0, 0.2448], ["H", 0.1667, 0.1667, 0.2448], ["H", 0.3333, 0.5, 0.2448], ["H", 0.5, 0.8333, 0.2448], ["H", 0.6667, 0.6667, 0.2448], ["H", 0.6667, 0.1667, 0.2448], ["H", 0.8333, 0.5, 0.2448], ["H", 0.0, 0.8333, 0.2448], ["H", 1.0, 0.3333, 0.2448], ["O", 0.9443, 0.9318, 0.6081], ["Sc", 0.8043, 0.5872, 0.8119], ["O", 0.4857, 0.8008, 0.6678], ["La", 0.9738, 0.3985, 0.6336], ["O", 0.8756, 0.4269, 0.7093], ["La", 0.0361, 0.1044, 0.6425], ["O", 0.9614, 0.7641, 0.7326], ["O", 0.4132, 0.9397, 0.766], ["O", 0.1801, 0.8189, 0.9615], ["O", 0.928, 0.0977, 0.8066], ["O", 0.4641, 0.9648, 0.6078], ["O", 0.2795, 0.8965, 0.6855], ["La", 0.5719, 0.6863, 0.6994], ["O", 0.4897, 0.2269, 0.7201], ["O", 0.7503, 0.2184, 0.7499], ["O", 0.0161, 0.6382, 0.9193], ["La", 0.1445, 0.2416, 0.9425], ["La", 0.5385, 0.8178, 0.7655], ["O", 0.8615, 0.6388, 0.8553], ["O", 0.5028, 0.205, 0.7788], ["O", 0.4183, 0.6161, 0.8538], ["Sc", 0.5469, 0.1183, 0.7458], ["N", 0.2534, 0.5025, 0.9697], ["O", 0.2643, 0.9223, 0.8157], ["O", 0.6427, 0.5458, 0.7239], ["Sc", 0.4668, 0.0479, 0.8046], ["O", 0.9635, 0.1275, 0.7256], ["O", 0.583, 0.9823, 0.7207], ["La", 0.8658, 0.9382, 0.9006], ["O", 0.1211, 0.5952, 0.6582], ["O", 0.1974, 0.3236, 0.8399], ["N", 0.3394, 0.6339, 0.7928], ["O", 0.8321, 0.4228, 0.8146], ["Sc", 0.7861, 0.6969, 0.7556], ["Sc", 0.9561, 0.9387, 0.7183], ["La", 0.7998, 0.6444, 0.6327], ["O", 0.8553, 0.1704, 0.9611], ["O", 0.3341, 0.6943, 0.9218], ["O", 0.0071, 0.9945, 0.9596], ["Sc", 0.6737, 0.0049, 0.95], ["O", 0.75, 0.8316, 0.7311], ["La", 0.8218, 0.1873, 0.705], ["Sc", 0.1439, 0.5726, 0.943], ["O", 0.9522, 0.7179, 0.787], ["O", 0.4891, 0.1347, 0.8433], ["O", 0.643, 0.8216, 0.9639], ["O", 0.705, 0.5089, 0.7746], ["La", 0.4935, 0.2831, 0.9279], ["O", 0.9616, 0.4816, 0.9645], ["La", 0.1593, 0.8454, 0.7654], ["Sc", 0.482, 0.9552, 0.687], ["La", 0.2875, 0.7206, 0.8319], ["O", 0.4982, 0.0072, 0.9604], ["O", 0.7104, 0.7668, 0.7895], ["Sc", 0.8304, 0.5114, 0.9415], ["Sc", 0.7577, 0.9244, 0.8157], ["O", 0.2836, 0.365, 0.7699], ["O", 0.0952, 0.4124, 0.9207], ["La", 0.6858, 0.3519, 0.8558], ["O", 0.0413, 0.3762, 0.777], ["O", 0.1375, 0.3105, 0.611], ["N", 0.5798, 0.9432, 0.8148], ["O", 0.4046, 0.1026, 0.8971], ["La", 0.8865, 0.4458, 0.7612], ["N", 0.9927, 0.6567, 0.596], ["O", 0.6751, 0.689, 0.9092], ["N", 0.0933, 0.5355, 0.8587], ["O", 0.8628, 0.6478, 0.6754], ["O", 0.265, 0.2355, 0.6611], ["La", 0.227, 0.444, 0.8806], ["O", 0.3686, 0.3987, 0.9164], ["La", 0.0539, 0.6659, 0.6976], ["Sc", 0.0335, 0.6631, 0.8778], ["O", 0.15, 0.0375, 0.7401], ["La", 0.6439, 0.6503, 0.8649], ["La", 0.4898, 0.3763, 0.7541], ["O", 0.3884, 0.2175, 0.6084], ["La", 0.3139, 0.7676, 0.6363], ["N", 0.7899, 0.217, 0.8619], ["La", 0.6781, 0.4197, 0.6879], ["La", 0.3837, 0.4633, 0.8138], ["La", 0.4887, 0.63, 0.9374], ["La", 0.9697, 0.3176, 0.8271], ["O", 0.0312, 0.9751, 0.6815], ["O", 0.125, 0.6294, 0.7459], ["O", 0.7298, 0.3904, 0.907], ["La", 0.3338, 0.9019, 0.9221], ["O", 0.5882, 0.5267, 0.6046], ["O", 0.3342, 0.6213, 0.608], ["O", 0.3228, 0.191, 0.9609], ["O", 0.7982, 0.2109, 0.6066], ["O", 0.8438, 0.6775, 0.9613], ["Sc", 0.0221, 0.8314, 0.9436], ["La", 0.3843, 0.4204, 0.6309], ["La", 0.2608, 0.037, 0.859], ["O", 0.238, 0.8341, 0.8728], ["O", 0.5834, 0.1471, 0.6706], ["La", 0.6013, 0.0002, 0.8637], ["O", 0.7641, 0.4181, 0.6399], ["N", 0.69, 0.011, 0.91], ["La", 0.8633, 0.2631, 0.9079], ["O", 0.6577, 0.3712, 0.9631], ["O", 0.5974, 0.4851, 0.8308], ["O", 0.0624, 0.9032, 0.906], ["O", 0.0266, 0.1682, 0.902], ["O", 0.4129, 0.6267, 0.7348], ["La", 0.271, 0.1011, 0.6948], ["Sc", 0.2349, 0.5318, 0.7599], ["La", 0.587, 0.1936, 0.6251], ["O", 0.9334, 0.2228, 0.6624], ["O", 0.7563, 0.8895, 0.8566], ["O", 0.5673, 0.5323, 0.6639], ["La", 0.0588, 0.1734, 0.7678]]}, "structure_after_r2scan": {"lattice_angstrom": [[9.567, 5.524, 0.0], [-9.567, 5.524, 0.0], [0.0, 0.0, 49.226]], "sites_fractional": [["Ga", 0.0005, 0.517, 0.5704], ["Ga", 0.1454, 0.8113, 0.5708], ["Ga", 0.9928, 0.9906, 0.5724], ["Ga", 0.1604, 0.3284, 0.5736], ["Ga", 0.3369, 0.653, 0.5709], ["Ga", 0.3284, 0.1648, 0.5723], ["Ga", 0.5157, 0.5001, 0.5701], ["Ga", 0.6711, 0.8349, 0.564], ["Ga", 0.4842, 0.9846, 0.5706], ["Ga", 0.6632, 0.3268, 0.5607], ["Ga", 0.852, 0.6658, 0.5692], ["Ga", 0.826, 0.175, 0.5718], ["N", 0.1784, 0.6649, 0.5561], ["N", 0.3191, 0.9906, 0.5587], ["N", 0.1593, 0.1619, 0.559], ["N", 0.3381, 0.488, 0.558], ["N", 0.4991, 0.826, 0.5571], ["N", 0.4964, 0.3277, 0.5555], ["N", 0.6797, 0.6714, 0.5569], ["N", 0.8335, 0.0087, 0.5582], ["N", 0.6523, 0.1533, 0.5557], ["N", 0.8275, 0.4925, 0.5541], ["N", 0.9996, 0.8368, 0.5547], ["N", 0.9991, 0.3411, 0.5589], ["Ga", 0.1688, 0.6672, 0.5172], ["Ga", 0.33, 0.9987, 0.5187], ["Ga", 0.1656, 0.1662, 0.5189], ["Ga", 0.3328, 0.4973, 0.5184], ["Ga", 0.4979, 0.8321, 0.517], ["Ga", 0.4968, 0.3322, 0.5163], ["Ga", 0.6686, 0.666, 0.5169], ["Ga", 0.8361, 0.0033, 0.5176], ["Ga", 0.6651, 0.1625, 0.5163], ["Ga", 0.8347, 0.5009, 0.5153], ["Ga", 0.001, 0.835, 0.5165], ["Ga", 0.0013, 0.3356, 0.5187], ["N", 0.0, 0.5, 0.5042], ["N", 0.1667, 0.8333, 0.5042], ["N", 0.0, 0.0, 0.5042], ["N", 0.1667, 0.3333, 0.5042], ["N", 0.3333, 0.6667, 0.5042], ["N", 0.3333, 0.1667, 0.5042], ["N", 0.5, 0.5, 0.5042], ["N", 0.6667, 0.8333, 0.5042], ["N", 0.5, 0.0, 0.5042], ["N", 0.6667, 0.3333, 0.5042], ["N", 0.8333, 0.6667, 0.5042], ["N", 0.8333, 0.1667, 0.5042], ["Ga", 0.0, 0.5, 0.4645], ["Ga", 0.1667, 0.8333, 0.4645], ["Ga", 0.0, 0.0, 0.4645], ["Ga", 0.1667, 0.3333, 0.4645], ["Ga", 0.3333, 0.6667, 0.4645], ["Ga", 0.3333, 0.1667, 0.4645], ["Ga", 0.5, 0.5, 0.4645], ["Ga", 0.6667, 0.8333, 0.4645], ["Ga", 0.5, 0.0, 0.4645], ["Ga", 0.6667, 0.3333, 0.4645], ["Ga", 0.8333, 0.6667, 0.4645], ["Ga", 0.8333, 0.1667, 0.4645], ["N", 0.1667, 0.6667, 0.4514], ["N", 0.3333, 1.0, 0.4514], ["N", 0.1667, 0.1667, 0.4514], ["N", 0.3333, 0.5, 0.4514], ["N", 0.5, 0.8333, 0.4514], ["N", 0.5, 0.3333, 0.4514], ["N", 0.6667, 0.6667, 0.4514], ["N", 0.8333, 1.0, 0.4514], ["N", 0.6667, 0.1667, 0.4514], ["N", 0.8333, 0.5, 0.4514], ["N", 0.0, 0.8333, 0.4514], ["N", 1.0, 0.3333, 0.4514], ["Ga", 0.1667, 0.6667, 0.4117], ["Ga", 0.3333, 1.0, 0.4117], ["Ga", 0.1667, 0.1667, 0.4117], ["Ga", 0.3333, 0.5, 0.4117], ["Ga", 0.5, 0.8333, 0.4117], ["Ga", 0.5, 0.3333, 0.4117], ["Ga", 0.6667, 0.6667, 0.4117], ["Ga", 0.8333, 1.0, 0.4117], ["Ga", 0.6667, 0.1667, 0.4117], ["Ga", 0.8333, 0.5, 0.4117], ["Ga", 0.0, 0.8333, 0.4117], ["Ga", 1.0, 0.3333, 0.4117], ["N", 0.0, 0.5, 0.3987], ["N", 0.1667, 0.8333, 0.3987], ["N", 0.0, 0.0, 0.3987], ["N", 0.1667, 0.3333, 0.3987], ["N", 0.3333, 0.6667, 0.3987], ["N", 0.3333, 0.1667, 0.3987], ["N", 0.5, 0.5, 0.3987], ["N", 0.6667, 0.8333, 0.3987], ["N", 0.5, 0.0, 0.3987], ["N", 0.6667, 0.3333, 0.3987], ["N", 0.8333, 0.6667, 0.3987], ["N", 0.8333, 0.1667, 0.3987], ["Ga", 0.0, 0.5, 0.3589], ["Ga", 0.1667, 0.8333, 0.3589], ["Ga", 0.0, 0.0, 0.3589], ["Ga", 0.1667, 0.3333, 0.3589], ["Ga", 0.3333, 0.6667, 0.3589], ["Ga", 0.3333, 0.1667, 0.3589], ["Ga", 0.5, 0.5, 0.3589], ["Ga", 0.6667, 0.8333, 0.3589], ["Ga", 0.5, 0.0, 0.3589], ["Ga", 0.6667, 0.3333, 0.3589], ["Ga", 0.8333, 0.6667, 0.3589], ["Ga", 0.8333, 0.1667, 0.3589], ["N", 0.1667, 0.6667, 0.3459], ["N", 0.3333, 1.0, 0.3459], ["N", 0.1667, 0.1667, 0.3459], ["N", 0.3333, 0.5, 0.3459], ["N", 0.5, 0.8333, 0.3459], ["N", 0.5, 0.3333, 0.3459], ["N", 0.6667, 0.6667, 0.3459], ["N", 0.8333, 1.0, 0.3459], ["N", 0.6667, 0.1667, 0.3459], ["N", 0.8333, 0.5, 0.3459], ["N", 0.0, 0.8333, 0.3459], ["N", 1.0, 0.3333, 0.3459], ["H", 0.3333, 1.0, 0.3252], ["H", 0.1667, 0.1667, 0.3252], ["H", 0.3333, 0.5, 0.3252], ["H", 0.5, 0.8333, 0.3252], ["H", 0.6667, 0.6667, 0.3252], ["H", 0.6667, 0.1667, 0.3252], ["H", 0.8333, 0.5, 0.3252], ["H", 0.0, 0.8333, 0.3252], ["H", 1.0, 0.3333, 0.3252], ["Ga", 0.9962, 0.5, 0.0004], ["Ga", 0.1727, 0.8335, 0.0001], ["Ga", 0.9999, 0.0089, 0.0002], ["Ga", 0.1823, 0.3633, 0.0012], ["Ga", 0.3289, 0.6499, 0.9993], ["Ga", 0.3308, 0.1698, 0.9985], ["Ga", 0.5015, 0.4997, 0.0086], ["Ga", 0.6638, 0.8353, 0.0004], ["Ga", 0.4964, 0.0045, 0.9966], ["Ga", 0.6701, 0.339, 0.9987], ["Ga", 0.8363, 0.6691, 0.9995], ["Ga", 0.8389, 0.1739, 0.9982], ["N", 0.1678, 0.6647, 0.0128], ["N", 0.3343, 0.0053, 0.0123], ["N", 0.1685, 0.1802, 0.0119], ["N", 0.3447, 0.5068, 0.0191], ["N", 0.4918, 0.8321, 0.0113], ["N", 0.5008, 0.3317, 0.0133], ["N", 0.6702, 0.6701, 0.0129], ["N", 0.831, 0.0026, 0.013], ["N", 0.6675, 0.1696, 0.0114], ["N", 0.833, 0.5039, 0.0137], ["N", 0.004, 0.8392, 0.0121], ["N", 0.0026, 0.3373, 0.0132], ["Ga", 0.1669, 0.6663, 0.0524], ["Ga", 0.3343, 0.0007, 0.052], ["Ga", 0.1673, 0.1691, 0.0519], ["Ga", 0.3329, 0.5007, 0.0564], ["Ga", 0.4975, 0.8331, 0.0515], ["Ga", 0.5001, 0.3305, 0.0533], ["Ga", 0.6693, 0.6693, 0.0534], ["Ga", 0.8334, 0.0012, 0.0524], ["Ga", 0.6666, 0.1664, 0.0514], ["Ga", 0.8333, 0.5003, 0.0527], ["Ga", 0.001, 0.8343, 0.0521], ["Ga", 0.9996, 0.3332, 0.0526], ["N", 0.0, 0.5, 0.0658], ["N", 0.1667, 0.8333, 0.0658], ["N", 0.0, 0.0, 0.0658], ["N", 0.1667, 0.3333, 0.0658], ["N", 0.3333, 0.6667, 0.0658], ["N", 0.3333, 0.1667, 0.0658], ["N", 0.5, 0.5, 0.0658], ["N", 0.6667, 0.8333, 0.0658], ["N", 0.5, 0.0, 0.0658], ["N", 0.6667, 0.3333, 0.0658], ["N", 0.8333, 0.6667, 0.0658], ["N", 0.8333, 0.1667, 0.0658], ["Ga", 0.0, 0.5, 0.1055], ["Ga", 0.1667, 0.8333, 0.1055], ["Ga", 0.0, 0.0, 0.1055], ["Ga", 0.1667, 0.3333, 0.1055], ["Ga", 0.3333, 0.6667, 0.1055], ["Ga", 0.3333, 0.1667, 0.1055], ["Ga", 0.5, 0.5, 0.1055], ["Ga", 0.6667, 0.8333, 0.1055], ["Ga", 0.5, 0.0, 0.1055], ["Ga", 0.6667, 0.3333, 0.1055], ["Ga", 0.8333, 0.6667, 0.1055], ["Ga", 0.8333, 0.1667, 0.1055], ["N", 0.1667, 0.6667, 0.1185], ["N", 0.3333, 1.0, 0.1185], ["N", 0.1667, 0.1667, 0.1185], ["N", 0.3333, 0.5, 0.1185], ["N", 0.5, 0.8333, 0.1185], ["N", 0.5, 0.3333, 0.1185], ["N", 0.6667, 0.6667, 0.1185], ["N", 0.8333, 1.0, 0.1185], ["N", 0.6667, 0.1667, 0.1185], ["N", 0.8333, 0.5, 0.1185], ["N", 0.0, 0.8333, 0.1185], ["N", 1.0, 0.3333, 0.1185], ["Ga", 0.1667, 0.6667, 0.1583], ["Ga", 0.3333, 1.0, 0.1583], ["Ga", 0.1667, 0.1667, 0.1583], ["Ga", 0.3333, 0.5, 0.1583], ["Ga", 0.5, 0.8333, 0.1583], ["Ga", 0.5, 0.3333, 0.1583], ["Ga", 0.6667, 0.6667, 0.1583], ["Ga", 0.8333, 1.0, 0.1583], ["Ga", 0.6667, 0.1667, 0.1583], ["Ga", 0.8333, 0.5, 0.1583], ["Ga", 0.0, 0.8333, 0.1583], ["Ga", 1.0, 0.3333, 0.1583], ["N", 0.0, 0.5, 0.1713], ["N", 0.1667, 0.8333, 0.1713], ["N", 0.0, 0.0, 0.1713], ["N", 0.1667, 0.3333, 0.1713], ["N", 0.3333, 0.6667, 0.1713], ["N", 0.3333, 0.1667, 0.1713], ["N", 0.5, 0.5, 0.1713], ["N", 0.6667, 0.8333, 0.1713], ["N", 0.5, 0.0, 0.1713], ["N", 0.6667, 0.3333, 0.1713], ["N", 0.8333, 0.6667, 0.1713], ["N", 0.8333, 0.1667, 0.1713], ["Ga", 0.0, 0.5, 0.211], ["Ga", 0.1667, 0.8333, 0.211], ["Ga", 0.0, 0.0, 0.211], ["Ga", 0.1667, 0.3333, 0.211], ["Ga", 0.3333, 0.6667, 0.211], ["Ga", 0.3333, 0.1667, 0.211], ["Ga", 0.5, 0.5, 0.211], ["Ga", 0.6667, 0.8333, 0.211], ["Ga", 0.5, 0.0, 0.211], ["Ga", 0.6667, 0.3333, 0.211], ["Ga", 0.8333, 0.6667, 0.211], ["Ga", 0.8333, 0.1667, 0.211], ["N", 0.1667, 0.6667, 0.224], ["N", 0.3333, 1.0, 0.224], ["N", 0.1667, 0.1667, 0.224], ["N", 0.3333, 0.5, 0.224], ["N", 0.5, 0.8333, 0.224], ["N", 0.5, 0.3333, 0.224], ["N", 0.6667, 0.6667, 0.224], ["N", 0.8333, 1.0, 0.224], ["N", 0.6667, 0.1667, 0.224], ["N", 0.8333, 0.5, 0.224], ["N", 0.0, 0.8333, 0.224], ["N", 1.0, 0.3333, 0.224], ["H", 0.3333, 1.0, 0.2448], ["H", 0.1667, 0.1667, 0.2448], ["H", 0.3333, 0.5, 0.2448], ["H", 0.5, 0.8333, 0.2448], ["H", 0.6667, 0.6667, 0.2448], ["H", 0.6667, 0.1667, 0.2448], ["H", 0.8333, 0.5, 0.2448], ["H", 0.0, 0.8333, 0.2448], ["H", 1.0, 0.3333, 0.2448], ["O", 0.9492, 0.9329, 0.6077], ["Sc", 0.8226, 0.5931, 0.8108], ["O", 0.4883, 0.7956, 0.6658], ["La", 0.9628, 0.3822, 0.6363], ["O", 0.8811, 0.4085, 0.7075], ["La", 0.0546, 0.105, 0.6423], ["O", 0.9733, 0.7549, 0.7318], ["O", 0.4253, 0.9386, 0.7653], ["O", 0.1747, 0.8242, 0.9627], ["O", 0.9403, 0.0986, 0.8086], ["O", 0.4588, 0.9662, 0.6073], ["O", 0.2829, 0.8786, 0.6864], ["La", 0.5793, 0.687, 0.6995], ["O", 0.5081, 0.2312, 0.7201], ["O", 0.7611, 0.2018, 0.7502], ["O", 0.0326, 0.6263, 0.9162], ["La", 0.1648, 0.2414, 0.9415], ["La", 0.5403, 0.8082, 0.7655], ["O", 0.8741, 0.6265, 0.8545], ["O", 0.528, 0.2098, 0.7772], ["O", 0.4307, 0.5923, 0.8537], ["Sc", 0.5583, 0.1142, 0.7447], ["N", 0.2648, 0.5001, 0.9699], ["O", 0.2776, 0.9282, 0.814], ["O", 0.6518, 0.5468, 0.723], ["Sc", 0.4806, 0.0476, 0.8031], ["O", 0.9919, 0.1236, 0.7262], ["O", 0.593, 0.9815, 0.7177], ["La", 0.8863, 0.948, 0.8973], ["O", 0.1316, 0.58, 0.6579], ["O", 0.2656, 0.2699, 0.8444], ["N", 0.3467, 0.6218, 0.7939], ["O", 0.8495, 0.4278, 0.8121], ["Sc", 0.8007, 0.7039, 0.7547], ["Sc", 0.9807, 0.9342, 0.7166], ["La", 0.8053, 0.6429, 0.6344], ["O", 0.8435, 0.17, 0.9609], ["O", 0.351, 0.7078, 0.9243], ["O", 0.0079, 0.0137, 0.9628], ["Sc", 0.6714, 0.004, 0.9474], ["O", 0.7706, 0.8362, 0.7273], ["La", 0.8385, 0.1681, 0.7074], ["Sc", 0.1591, 0.5693, 0.9416], ["O", 0.9596, 0.747, 0.7876], ["O", 0.5037, 0.1435, 0.8403], ["O", 0.6428, 0.8239, 0.9636], ["O", 0.7267, 0.5164, 0.7731], ["La", 0.5079, 0.2609, 0.9289], ["O", 0.9758, 0.4897, 0.9634], ["La", 0.169, 0.8395, 0.7655], ["Sc", 0.4858, 0.9498, 0.6849], ["La", 0.3202, 0.7179, 0.8329], ["O", 0.5028, 0.0215, 0.9587], ["O", 0.7197, 0.781, 0.7863], ["Sc", 0.8458, 0.5213, 0.9398], ["Sc", 0.7627, 0.9253, 0.8155], ["O", 0.2935, 0.3541, 0.7705], ["O", 0.1193, 0.4102, 0.9201], ["La", 0.692, 0.3539, 0.8555], ["O", 0.0481, 0.3605, 0.7764], ["O", 0.1369, 0.3147, 0.611], ["N", 0.5801, 0.9352, 0.8161], ["O", 0.431, 0.0917, 0.8945], ["La", 0.8911, 0.4316, 0.7606], ["N", 0.9935, 0.657, 0.5961], ["O", 0.699, 0.7055, 0.9096], ["N", 0.1157, 0.5134, 0.8565], ["O", 0.88, 0.6412, 0.6751], ["O", 0.2811, 0.2495, 0.6621], ["La", 0.2388, 0.4065, 0.8789], ["O", 0.3921, 0.3928, 0.9166], ["La", 0.0673, 0.6523, 0.6988], ["Sc", 0.045, 0.6375, 0.8743], ["O", 0.1714, 0.028, 0.7386], ["La", 0.6608, 0.6462, 0.8654], ["La", 0.5047, 0.3785, 0.7538], ["O", 0.3667, 0.2111, 0.608], ["La", 0.311, 0.7626, 0.6362], ["N", 0.7969, 0.2236, 0.8612], ["La", 0.6872, 0.4161, 0.6884], ["La", 0.4004, 0.4465, 0.8143], ["La", 0.5023, 0.6311, 0.9356], ["La", 0.9711, 0.3193, 0.8256], ["O", 0.0547, 0.975, 0.6795], ["O", 0.1296, 0.6156, 0.7467], ["O", 0.7378, 0.392, 0.9067], ["La", 0.2959, 0.8862, 0.9185], ["O", 0.588, 0.5151, 0.6044], ["O", 0.3461, 0.6262, 0.6074], ["O", 0.3304, 0.1888, 0.9618], ["O", 0.7899, 0.2211, 0.6049], ["O", 0.8472, 0.6776, 0.9619], ["Sc", 0.0213, 0.853, 0.9491], ["La", 0.39, 0.4344, 0.6324], ["La", 0.2785, 0.0487, 0.8538], ["O", 0.2264, 0.8204, 0.8709], ["O", 0.5328, 0.1349, 0.6679], ["La", 0.6077, 0.0071, 0.8654], ["O", 0.758, 0.41, 0.6407], ["N", 0.7222, 0.024, 0.9084], ["La", 0.8827, 0.2717, 0.907], ["O", 0.6736, 0.3782, 0.9626], ["O", 0.6212, 0.4975, 0.8279], ["O", 0.0898, 0.926, 0.9134], ["O", 0.0522, 0.176, 0.8988], ["O", 0.4188, 0.6154, 0.7352], ["La", 0.2955, 0.1019, 0.693], ["Sc", 0.2415, 0.5179, 0.7608], ["La", 0.5693, 0.199, 0.6242], ["O", 0.9262, 0.1966, 0.6618], ["O", 0.7616, 0.8796, 0.8555], ["O", 0.5838, 0.5443, 0.6629], ["La", 0.073, 0.1594, 0.7694]]}, "definitions": "The barrier for holes is the channel's valence edge less the insulator's, and that for electrons is the insulator's conduction edge less the channel's. By our own rule, the glass's valence edge passes over one filled level for every 20 anions, which in oxides usually puts it 0.2 to 0.7 eV under the highest, and with nitrogen can put it further. Its conduction edge passes over up to as many empty levels that are spread over fewer than ten atoms.", "run_times": ["r²SCAN and HSE06 on the channel's crystal (4 atoms): 11 s on 16 vCPUs (Intel Xeon).", "melt, quench and vibrations of the glass with PET-MAD, 6 runs (97 atoms): 1,941 to 2,314 s each on 4 vCPUs (AMD EPYC).", "r²SCAN relaxation of the glass in the DFT code, 6 runs (97 atoms): 365 to 1,195 s each on 16 vCPUs (Intel Xeon).", "levels of the glass in the DFT code, once with HSE06 and twice with dielectric-dependent PBE0, 6 runs (97 atoms): 465 to 896 s each on 16 vCPUs (Intel Xeon).", "melt and quench of the insulator on the channel with PET-MAD, 10 runs (281 atoms): 488 to 1,452 s each on 16 vCPUs (AMD EPYC, Intel Xeon).", "r²SCAN relaxation of the stack in the DFT code, 10 runs (371 atoms): 765 to 2,161 s each on 16 vCPUs (Intel Xeon)."]}